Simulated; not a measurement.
{"formula": "Cu2Al2Se3S", "space_group": "C2", "property": "point defect", "of": {"defect": "Al on Cu's site"}, "method": {"name": "HSE06 supercell at one k-point, with the atoms held where r²SCAN left them after a search in PBEsol, and corrected for its size", "program": "VASP 6.6.1, with our DFT code for the band gap and the permittivities, and pydefect 0.10.1 for the correction", "known_error": "This sort of defect wasn't checked systematically, but donors' levels deeper than 0.1 eV were 0.3 eV from measured ones on average, and anion vacancies' 0.5 eV."}, "notes": ["Charges from +2 to −2 were calculated, in a supercell of 48 atoms whose images lie 10.3 Å apart. There, at one mean-value k-point, away from Γ, VASP relaxed 16 defect structures with PBEsol, and then, with r²SCAN, the best at each charge that the defect held. A relaxation stops, often at its first step in the second functional, once it is predicted to gain under 4 meV more in the first or 8 meV in the second, and that gain is counted. One that runs out of steps may have up to 50 meV left. The size correction (after Kumagai and Oba) uses a static permittivity of 8.5 to 8.9 by axis.", "Only the nearest neighbours are listed, so longer bonds may be left out.", "The remaining notes are on the crystal's structure and ground state.", "r²SCAN puts Cu's and Ag's filled d levels too high, so such a compound's gap is typically 0.6 to 1.1 eV too narrow, and can close."], "caution": "Some of these results are doubtful; see the notes after them.", "structure": {"cell": {"a": 12.183, "b": 5.52, "c": 5.516, "beta": 116.53}, "sites": [["Cu", "4c", 0.1179, 0, 0.8519], ["Al", "4c", 0.1227, 0.4793, 0.3787], ["Se", "2a", 0, 0.7332, 0], ["Se", "4c", 0.2502, 0.7341, 0.7502], ["S", "2b", 0, 0.2471, 0.5]], "relaxed_in": "r²SCAN", "starting_structure": "a calculated one from the Open Quantum Materials Database"}, "values": {"host_band_gap_eV": 2.46, "stable_charges": [2, 0], "transition_levels": [{"charges": "+2/0", "above_valence_band_eV": 1.61, "below_conduction_band_eV": 0.85}]}, "ground_state": {"method": "r²SCAN", "program": "our DFT code", "energy_above_hull_meV_per_atom": 4, "magnetic_order": "none"}, "notes_on_the_results": {"notes": ["VASP then ran HSE06 on five of the defect's structures and on the perfect cell, with the atoms held. Those are the states that were stable in r²SCAN or might become so, and the hybrid hasn't tested any other charge. The valence-band top is the perfect cell's highest level, moved by r²SCAN's step from its k-point to the true top, and the gap of 2.5 eV is HSE06's by our DFT code.", "As the Fermi level rises through the gap, the defect's charge goes from +2 to 0. (+2/0) lies 1.61 eV above the valence-band top and 0.85 eV below the conduction-band bottom. It takes more than one electron at once (negative U), and there the charge +1 lies 0.26 eV higher. No negative state was found to be stable in the gap (though the crossing (0/−1) lies only 0.34 eV inside the conduction band).", "Counting from the valence-band top, the study from r²SCAN's energies, in the same gap, has (+2/0) at 1.65 eV.", "At a charge of +2, it has 1 S at 2.30 Å and 3 Se at 2.40 Å, where Cu had 1 S at 2.28 Å and 3 Se at 2.43 Å. At a charge of 0, it has 1 S at 2.38 Å, 2 Se at 2.45 to 2.49 Å, 2 Al at 2.70 to 2.75 Å and 1 Cu at 2.79 Å, where Cu had 1 S at 2.28 Å and 3 Se at 2.43 Å (of which 1 Se is now 3.51 Å away), and lies 1.3 Å off the site.", "HSE06 often makes so wide a gap too narrow, by a few tenths of an eV or, in the widest, by over 2 eV, so levels may lie further from one edge or both than is given, and one just inside the true gap may be missed."]}, "run_times": {"this_property": ["Our DFT code, r²SCAN single point (8 atoms, 60 k-points): 9 s on 4 vCPUs (Intel Xeon).", "Our DFT code, HSE06 single point with band energies (8 atoms, 60 k-points, bands at 2 k-points): 64 s on 16 vCPUs (AMD EPYC).", "Our DFT code, r²SCAN single point with band energies (8 atoms, 135 k-points, bands at 4 k-points): 18 s on 4 vCPUs (Intel Xeon 6975P-C).", "Our DFT code, r²SCAN DFPT Γ-point phonons, permittivity and Born charges with their ground state (8 atoms, 96 k-points, further k-points of its own for the field's response): 1.9 min on 4 vCPUs (AMD EPYC 9R45).", "pydefect, finite-size charge corrections, 26 runs: 2 to 3 s each on 4 vCPUs (AMD EPYC), summing to 55 s.", "Its runs, timed or not, include those on the perfect crystal, and the semilocal search for the defect's structures."]}}